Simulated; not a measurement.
{"formula": "Er3Ni13B2", "space_group": "P6/mmm", "property": "magnetic ground state among collinear orders", "method": {"name": "r²SCAN", "program": "our DFT code", "known_error": "On metals of V to Ni other than oxides and halides in our tests, it told rightly whether a magnet has a net moment or is an antiferromagnet in 82 of 96, made strong magnets' net moments 14% too large on average, and gave moments to 13 of 22 that have no magnetic order. Its competing phases and elements may have used any of our builds. Put on one zero, their energies agreed within 0.13 meV per atom in nine of ten, but about one magnetic run in fifty ended in another state."}, "notes": ["The moments are spins alone, and a site's is that within a sphere whose radius is about 0.4 of its atom's shortest bond.", "A label such as Er2 counts that element's sites, in the structure's order.", "Er is calculated as trivalent, with its 4f electrons held in the core, so their moment and levels are left out. Its PAW file is pslibrary's, regenerated with an added f projector that was set by agreement with VASP.", "Plain r²SCAN's moments in the antiferromagnetic metals that we tested were about right where the measured ones are large, but 1 to 2 μB too high where those are about 2 μB or less. Plain r²SCAN also gives moments, small or large, to many metals that have no magnetic order."], "caution": "Some of these results are doubtful; see the notes after them.", "structure": {"cell": {"a": 4.872, "c": 10.782}, "sites": [["Er", "1a", 0, 0, 0], ["Er", "2e", 0, 0, 0.3272], ["Ni", "3g", 0.5, 0, 0.5], ["Ni", "4h", "1/3", "2/3", 0.3198], ["Ni", "6i", 0.5, 0, 0.1342], ["B", "2c", "1/3", "2/3", 0]], "relaxed_in": "r²SCAN", "starting_structure": "a calculated one from the Materials Project"}, "values": {"magnetic_order_without_4f_moments": "antiferromagnetic", "kind_of_order_is_decided_in_this_method": false, "net_moment_without_4f_moments_μB_per_formula_unit": 0.0, "site_moments_without_4f_moments_μB": {"Er2": [0.05, -0.05], "Ni1": [0.5, -0.5], "Ni2": [0.3, -0.3], "Ni3": [0.1, -0.1]}, "list_of_orders": [{"order": "the ground state's order (spins opposed in none of the Ni1–Ni1 pairs at 2.44 Å and all of the Ni2–Ni2 pairs at 6.90 Å)", "energy_meV_per_magnetic_atom": -2.1}, {"order": "parallel spins", "energy_meV_per_magnetic_atom": 0}, {"order": "spins opposed in 1/3 of the Ni1–Ni1 pairs at 2.44 Å and all of the Ni2–Ni2 pairs at 6.90 Å (0.3 μB on only 5/7 of the Ni)", "energy_meV_per_magnetic_atom": 16.0}]}, "ground_state": {"method": "r²SCAN", "program": "our DFT code", "energy_above_hull_meV_per_atom": 3}, "notes_on_the_results": {"notes": ["By their coarse meshes of k-points, the list's energies can be several meV off.", "The magnetic order is undecided, since the lowest states are too close to rank with confidence. One of them has a net moment of 2.1 μB per formula unit, and the values are for another. Spins are parallel out to 6.84 Å, and opposed in all of the Ni2–Ni2 pairs at 6.90 Å and in none of the Ni1–Ni2 pairs at 7.30 Å. The spins form (001) layers 1.9 to 6.9 Å apart, three up and three down. DFT often gives a metal weak moments, outside its 4f shells, that the real one lacks, so this one's may not be real. In the real crystal, ordered 4f spins can induce such weak moments, and set their order.", "This is the lowest state found from 21 collinear starts. The list's distances and energies, per magnetic atom, are from rougher runs with fewer k-points, on the structure relaxed from parallel spins. With the full k-points, and relaxed only where that promised a gain, this state lies 2.4 meV per magnetic atom below parallel spins. Relaxing this order promised next to no gain, so its structure is the one to which the parallel start relaxed. The list leaves out the state without moments, which lies at +20. The atoms that count as magnetic here are 54% of the Ni."]}}